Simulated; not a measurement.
{"formula": "C12H8Ag2N4", "space_group": "C2/c", "property": "effective masses", "method": {"name": "r²SCAN+rVV10 without spin–orbit coupling or phonons, as the bare bands' conductivity masses, averaged over each edge's carriers at 300 K", "program": "The DFT code and BoltzTraP2 26.3.1", "known_error": "We have no test on bands as narrow as its holes', whose masses depend strongly on the functional, and whose real carriers often hop as small polarons, while in our tests the electrons' masses of 12 semiconductors were 8% off HSE06's."}, "notes": ["A carrier's mass is the harmonic mean over directions.", "The distance to the next band is the least at one k-point, among the states within 0.1 eV of the edge.", "Coordinates of k are in the reciprocal axes of the conventional cell.", "The remaining notes are on the crystal's structure and ground state.", "The gap in r²SCAN+rVV10 is typically 20 to 30% too narrow, by our tests."], "values": {"electron_mass_mₑ": 2.4, "electron_masses_by_direction_mₑ": {"along b": 0.92, "normal to the bc plane": 8.3, "along c": 17}, "electron_density_of_states_mass_mₑ": 6.7, "effective_density_of_conduction_states_at_300_K_per_cm3": 4.4e+20, "conduction_bottom_at": "zone-boundary point k = (0.5, 0.5, 0)", "distance_to_the_next_conduction_band_eV": 0.0, "hole_mass_mₑ": 3.1, "hole_masses_by_direction_mₑ": {"at 5° from [101]": 2.2, "along b": 3.1, "at 7° from [10−1]": 5.0}, "hole_density_of_states_mass_mₑ": 2.8, "effective_density_of_valence_states_at_300_K_per_cm3": 1.2e+20, "valence_top_at": "Γ", "distance_to_the_next_valence_band_eV": 0.06}, "structure": {"cell": {"a": 12.38, "b": 8.219, "c": 11.965, "beta": 121.07}, "sites": [["Ag", "4c", 0.25, 0.25, 0], ["Ag", "4e", 0, 0.6059, 0.25], ["C", "8f", 0.0208, 0.09, 0.4154], ["C", "8f", 0.036, 0.0613, 0.6222], ["C", "8f", 0.0579, 0.1553, 0.5382], ["C", "8f", 0.1142, 0.3162, 0.5733], ["C", "8f", 0.1642, 0.4446, 0.1625], ["C", "8f", 0.1715, 0.4042, 0.5197], ["N", "8f", 0.1114, 0.4146, 0.6655], ["N", "8f", 0.2022, 0.445, 0.0762], ["H", "8f", 0.0354, 0.1613, 0.3481], ["H", "8f", 0.0688, 0.1045, 0.7202], ["H", "8f", 0.1746, 0.3406, 0.2225], ["H", "8f", 0.1938, 0.3688, 0.4471]], "relaxed_in": "r²SCAN+rVV10", "starting_structure": "a measured one from the Crystallography Open Database"}, "ground_state": {"method": "r²SCAN+rVV10", "program": "dft", "energy_above_hull_meV_per_atom": 222, "magnetic_order": "none"}, "run_times": {"this_property": ["r²SCAN+rVV10 single point with band energies, 6 runs (52 atoms, 18 k-points): from 11 s (bands at 14 k-points) to 58 s (bands at 320 k-points) on 16 vCPUs (AMD EPYC), summing to 3.4 min.", "BoltzTraP2, band interpolation and Boltzmann transport (52 atoms, 6 bands, 491 irreducible k-points): 13 s on 4 vCPUs (AMD EPYC).", "Together these used 55 vCPU-minutes."]}}